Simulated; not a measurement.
{"formula": "Sr2LaNi4Ga2", "space_group": "C2/m", "property": "relaxed structure and formation energy", "method": {"name": "r²SCAN", "program": "dft", "known_error": "On alloys and other crystals with few anions or none in our tests, it missed measured formation enthalpies by 0.05 eV per atom and volumes by 1.5% on average. Its competing phases and elements may have used any of our builds. Put on one zero, their energies agreed within 0.13 meV per atom in nine of ten, but about one magnetic run in fifty ended in another state."}, "notes": ["A learned potential took the relaxation's first steps, and DFT finished it. No distortion of lower symmetry was looked for, except any that an order of spins or orbitals brings, so the crystal may be unstable against one.", "The hull is built from a list of measured and predicted phases of these elements, in the same method. Most of those were relaxed by a learned potential and then loosely by DFT, which in a few left the potential's cell as it was.", "In our tests the cohesive energies of 22 transition metals missed by 0.4 eV per atom on average, and a compound carries its elements' errors in proportion.", "The states at the Fermi level are averaged over about 0.1 eV.", "A label such as Ni1 counts that element's sites, in the structure's order.", "Our list of phases has no other structure of this formula, so none was compared."], "values": {"formation_energy_eV_per_atom": -0.319, "energy_above_hull_meV_per_atom": 68, "cohesive_energy_eV_per_atom": 3.85, "band_gap_eV": 0.0, "states_at_fermi_level_per_eV_per_atom": 0.59, "unenhanced_sommerfeld_coefficient_mJ_per_K2_per_mol_of_atoms": 1.39, "density_g_per_cm3": 6.17, "volume_Å3_per_atom": 20.59, "magnetic_order": "none", "dimensions_of_bonding": 3, "is_polar": false, "nearest_neighbours_Å": {"Ni–Ga": 2.42, "La–Ni": 2.87, "Sr–Ni": 3.04}, "neighbours": {"Sr": "6 Ni at 3.04 to 3.28 Å, 4 Ga (1 at 3.30, 1 at 3.42 and 2 at 3.48 Å) and 3 Sr (1 at 3.45 and 2 at 3.72 Å)", "La": "8 Ni (2 at 2.87, 2 at 3.04 and 4 at 3.32 Å) and 6 Ga (4 at 3.44 and 2 at 3.59 Å)", "Ni1": "2 Ga at 2.43 Å, 1 Ni at 2.45 Å, 1 La at 3.04 Å and 5 Sr (1 at 3.09, 2 at 3.11 and 2 at 3.28 Å)", "Ni2": "3 Ga (1 at 2.42 and 2 at 2.44 Å), 3 Ni (1 at 2.45 and 2 at 2.52 Å), 3 La (1 at 2.87 and 2 at 3.32 Å) and 1 Sr at 3.04 Å", "Ga": "5 Ni (1 at 2.42, 2 at 2.43 and 2 at 2.44 Å), 4 Sr (1 at 3.30, 1 at 3.42 and 2 at 3.48 Å) and 3 La (2 at 3.44 and 1 at 3.59 Å) [icosahedron]"}, "shortest_distances_of_other_pairs_Å": {"Sr–La": 3.94}, "lowest_mixture_of_other_formulas": [{"formula": "LaNi4Ga", "space_group": "Cmmm", "share_of_atoms": 0.667, "formation_energy_eV_per_atom": -0.408, "structure_is_by_analogy": true}, {"formula": "Sr8Ga7", "space_group": "P2_13", "share_of_atoms": 0.238, "formation_energy_eV_per_atom": -0.481, "structure_is_from": "the Materials Project"}, {"formula": "Sr", "share_of_atoms": 0.095}], "energy_above_that_mixture_meV_per_atom": 68}, "structure": {"cell": {"a": 10.539, "b": 4.209, "c": 8.445, "beta": 98.38}, "sites": [["Sr", "4i", 0.3771, 0, 0.6143], ["La", "2a", 0, 0, 0], ["Ni", "4i", 0.0957, 0, 0.6768], ["Ni", "4i", 0.2554, 0, 0.9192], ["Ga", "4i", 0.3229, 0, 0.2055]], "relaxed_in": "r²SCAN", "before_relaxation": {"source": "a calculated one from the Open Quantum Materials Database", "space_group": "C2/m", "cell": {"a": 10.46, "b": 4.245, "c": 8.511, "beta": 99.47}, "sites": [["Sr", "4i", 0.3747, 0, 0.6143], ["La", "2a", 0, 0, 0], ["Ni", "4i", 0.0898, 0, 0.6652], ["Ni", "4i", 0.2581, 0, 0.9178], ["Ga", "4i", 0.3239, 0, 0.2083]]}}, "notes_on_the_results": {"notes": ["The formation energy is relative to fcc Sr (ferromagnetic in r²SCAN, unlike the real metal; the moments lower that metal by about 8 meV per Sr atom), double hcp La, ferromagnetic fcc Ni and α-Ga.", "No lower state came from starting with parallel or opposed spins."]}, "run_times": {"relaxation_and_ground_state": ["The learned potential PET-OMat, first guess at the structure, which DFT may not use (9 atoms): 8 s on 4 vCPUs (AMD EPYC).", "r²SCAN single point, 2 runs (9 atoms): 15 s (200 k-points, light settings) and 18 s (60 k-points, spin-polarised) on 4 vCPUs (AMD EPYC).", "r²SCAN single point, 9 runs: from 9 s (9 atoms, 200 k-points, spin-polarised, light settings) to 16 s (18 atoms, 100 k-points, spin-polarised, light settings) on 16 vCPUs (AMD EPYC), summing to 1.9 min.", "r²SCAN relaxation (9 atoms, 225 k-points, 6 steps): 17 s on 16 vCPUs (AMD EPYC).", "r²SCAN single point with band energies (9 atoms, 240 k-points, bands at 348 k-points): 24 s on 16 vCPUs (AMD EPYC).", "Together these used 44 vCPU-minutes."]}}